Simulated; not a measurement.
{"step": "Ta(CH3)(NH)Cl2* → Ta(NH)Cl2* + CH3*", "face": "ε-TaN(10-11)", "about": "Part of a network of reactions for the thermal atomic layer deposition of TaN on itself. The slab was cut from the crystal at rev-vdW-DF2's lattice (a = 5.210, c = 2.913 Å), and is 9.2 Å thick, with its lowest 58% of atoms held and N outermost. In rev-vdW-DF2 it had the lowest surface energy of 12 endings with the film's own formula, of 4 low-index faces that aren't polar, each in its smallest cell. In rev-vdW-DF2's tests of this slab with Cl, CO and an adatom, a finer k-mesh than the energies' moved an energy of adsorption by up to 0.02 eV (0.7%), a wider cell (where the site was the same) by 0.006 eV (0.3%), and more held layers by 0.03 eV (1.1%), where the percentages are of those energies' mean size. Vibrations are taken on a rigid slab, so by the reduced mass the stretch of a bond to one of its N, other than H's, can be a quarter or more too low. The film is taken to be this form of the crystal, though it may grow in another, or be amorphous.", "method": "Plane-wave PAW DFT in our DFT code. rev-vdW-DF2 made the structures and vibrations, from starts that learned potentials proposed, and r²SCAN+rVV10, optB88-vdW and RPBE are single points on those structures. optB88-vdW is close kin to rev-vdW-DF2, so their agreement shows little, and RPBE has no dispersion, so it binds large fragments too weakly. A star marks what is adsorbed. Each fragment is alone in its cell on a clean face, where a film that grows is crowded and rough. Energies are electronic, with no zero-point energy unless they say so. The slab is Ta48N48, with its lowest 56 atoms held, in a cell of 1.12 nm² by 25 Å, with a dipole correction. Its k-mesh is 2×2 shifted for structures and 3×3 shifted for energies, which are extrapolated from a Gaussian smearing of 0.2 eV. Each energy had a search for lower electronic states. rev-vdW-DF2's also tested for a magnet, and the other methods have spin only where it found one. Wavenumbers are with the slab held still, so by the reduced mass the stretch of a bond to one of its atoms is too low, by up to about half where that atom is much the lighter. Reactants and products are each at their lowest found, and apart, from runs that aren't among those timed here. Atoms count as bonded within 1.22 times the sum of their covalent radii plus 0.1 Å, and hollows of different stacking aren't told apart.", "search": "The learned potential PET-MAD began 18 scans and 40 guesses with the bonds half made, and refined the lowest, which it also tried at 24 other places. Another learned potential climbed from 32 copies of the lowest tops. A second search began from a low pose of Ta(CH3)(NH)Cl2* that DFT had relaxed, and DFT also tried pulling that apart. DFT tried 3 of the lowest paths, and a lower one may exist. Moves between sites and conformers are taken to be faster than the step. One calculator jumped between all these structures, which is the likely cause of any warning on its trajectory's energy.", "known_errors": ["Against 15 barriers of small molecules on Ru, Rh, Ir and NiAl, derived from measurements (three are those of functionals that match molecular beams, one of them RPBE), the mean absolute error was 0.41 eV (46% of the mean size) in rev-vdW-DF2, 0.50 (55%) in r²SCAN+rVV10, 0.35 (39%) in optB88-vdW and 0.16 (18%) in RPBE. On average rev-vdW-DF2 put the 7 from the gas 0.56 eV (77%) too low, the 5 splittings on the surface 0.29 eV (31%) too low and the 3 recombinations 0.28 eV (22%) too high. In rev-vdW-DF2, 29 differences between them of over 0.2 eV (0.87 on average) were 58% off, and 86% had the right sign. So rev-vdW-DF2 missed our pass mark (0.2 eV and 25%, with differences under 50% off and 85% right in sign). RPBE met it. Trends between faces are barely tested. No measured case had a halogen, a precursor or a large ligand, or was on Mo or a silicide.", "In all 26 whole reactions that were checked against tabulated enthalpies (of metal halides, carbonyls and RuO₄), all four methods put the way from the gaseous precursor to the film too far uphill, by a mean 1.6 to 1.9 eV a molecule (47% to 57% of the mean size). Their spread doesn't show this error, and how it's shared among the steps is unknown.", "A random 162 steps were searched again on PET-MAD alone, about three times as hard and from another seed. In rev-vdW-DF2 its top was over 0.1 eV lower (about 14% of a typical barrier) in 24, and that much higher in 11. Only 10 of the lower ones were converged saddles that lead to the products, and those were at most 0.5 eV lower.", "As a test of the program alone, VASP made r²SCAN+rVV10 single points on the same structures for 1099 steps of smaller fragments without spin. Its barriers differed from our DFT code's by a mean 0.004 eV (0.6% of their mean size), and by at most 0.03."], "outcome": "The top is a saddle that was converged on DFT's forces, with a negative curvature along its mode. DFT relaxations from its two sides gave the structures before and after it. Those could stop at 0.05 eV/Å, so either may be a shelf and no true minimum. It's the highest point of a path of several stages, not all of which DFT followed. An earlier saddle, 0.06 eV lower in rev-vdW-DF2, changes how the reactants are bound, and this top is from a further search that began beyond it.", "top_above_the_reactants_eV": {"rev-vdW-DF2": 0.6, "r²SCAN+rVV10": 0.69, "optB88-vdW": 0.67, "RPBE": 0.88, "range": "0.28 eV, 39% of their mean size (0.09 eV without RPBE)"}, "reaction_energy_eV": {"rev-vdW-DF2": -0.54, "r²SCAN+rVV10": -0.57, "optB88-vdW": -0.56, "RPBE": -0.51, "range": "0.06 eV, 11% of their mean size (0.03 eV without RPBE)", "signs": "agree"}, "rates": {"about": "By transition-state theory, at kT/h over the highest in free energy of the top and the two sides, with no tunnelling, diffusion or count of equivalent paths. Where two fragments meet, a constant is per site, and is to be multiplied by both coverages. The adsorbate's atoms vibrate harmonically on a rigid slab, with imaginary modes and those under 50 cm⁻¹ raised to that, which understates the entropy of what is loosely bound.", "°C": [200, 300, 400], "forward": {"rev-vdW-DF2_zero_point_change_to_the_top_eV": -0.04, "rev-vdW-DF2_prefactor_over_the_top_at_300_°C_per_s": "2.8e+12", "log10_rate_constant_per_s": {"rev-vdW-DF2": [6.5, 7.6, 8.3], "r²SCAN+rVV10": [5.5, 6.7, 7.6], "optB88-vdW": [5.7, 6.9, 7.8], "RPBE": [3.5, 5.1, 6.2], "range": [3.0, 2.5, 2.1], "range_without_RPBE": [1.0, 0.9, 0.7]}}, "backward": {"rev-vdW-DF2_zero_point_change_to_the_top_eV": 0.01, "rev-vdW-DF2_prefactor_over_the_top_at_300_°C_per_s": "5.7e+11", "log10_rate_constant_per_s": {"rev-vdW-DF2": [-0.4, 1.7, 3.2], "r²SCAN+rVV10": [-1.8, 0.5, 2.2], "optB88-vdW": [-1.5, 0.8, 2.4], "RPBE": [-3.2, -0.6, 1.2], "range": [2.8, 2.3, 2.0], "range_without_RPBE": [1.4, 1.2, 1.0]}}}, "in_rev-vdW-DF2": {"apart": {"Ta(CH3)(NH)Cl2*": "Ta to 1 N and 4 Ta; Cl to 1 Ta; N to 2 Ta", "Ta(NH)Cl2*": "Ta to 1 N and 4 Ta; Cl to 1 Ta; N to 2 Ta", "CH3*": "C to 1 Ta"}, "along_the_path": {"before": {"eV_against_the_top_on_the_structures_mesh": -0.11, "parting_Ta1–C2_Å": 2.38, "bonded": "Ta to 2 N and 4 Ta; C to 1 Ta; Cl to 1 Ta; N to 2 Ta"}, "top": {"eV_against_the_top_on_the_structures_mesh": 0.0, "parting_Ta1–C2_Å": 2.94, "bonded": "Ta to 2 N and 4 Ta; C to 1 Ta; Cl to 1 Ta; N to 2 Ta"}, "after": {"eV_against_the_top_on_the_structures_mesh": -0.87, "parting_Ta1–C2_Å": 4.51, "bonded": "Ta to 2 N and 4 Ta; C to 2 Ta; Cl to 1 Ta; N to 2 Ta"}}, "at_the_top": {"bonds_to_the_slab_Å": {"Ta1–N(s)": [2.01, 2.13], "Ta1–Ta(s)": [2.79, 3.13, 3.24, 3.35], "C2–Ta(s)": [2.31], "Cl7–Ta(s)": [2.51], "N8–Ta(s)": [2.15, 2.17]}, "own_bonds_Å": {"C2–H3": 1.11, "C2–H4": 1.09, "C2–H5": 1.11, "Ta1–Cl6": 2.36, "Ta1–Cl7": 2.5, "Ta1–N8": 2.14, "N8–H9": 1.03}, "bader_charge_e": -0.73, "bader_charges_e": {"Ta1": 2.05, "C2": -0.48, "H3": -0.02, "H4": 0.01, "H5": 0.01, "Cl6": -0.6, "Cl7": -0.63, "N8": -1.43, "H9": 0.35}, "work_function_eV": {"clean": 4.28, "with_it": 4.73}, "d_band_centre_of_the_bonded_atoms_when_clean_eV": 0.92, "largest_move_of_a_slab_atom_Å": 0.17, "wavenumbers_cm-1": "106i 61 80 90 119 150 173 190 216 265 287 328 336 394 468 482 541 562 652 840 1166 1363 1389 2829 2898 3042 3263", "structure_Å": "Ta1 0.00 0.00 1.10; C2 1.06 2.71 1.52; H3 0.35 2.26 2.25; H4 2.08 2.44 1.83; H5 0.91 3.79 1.72; Cl6 -0.82 -0.41 3.27; Cl7 2.31 -0.23 2.00; N8 -1.75 1.13 0.61; H9 -2.46 0.76 1.26; Ta(s) -1.47 0.10 -1.28; Ta(s) 0.57 2.74 -0.74; Ta(s) 0.53 -2.52 -0.87; N(s) 0.61 0.68 -0.83; Ta(s) 2.72 0.03 -0.47; N(s) -0.97 -1.49 0.16; Ta(s) -2.64 2.75 -0.50"}}, "run_times": ["a search for a fragment's poses with the learned potential PET-MAD (105 atoms): 868 s on 16 vCPUs (AMD EPYC).", "a search for a step's saddles with the learned potential PET-MAD, 3 runs (105 atoms): 1,452 to 1,895 s each on 16 vCPUs (AMD EPYC, Intel Xeon).", "rev-vdW-DF2 search for a saddle and its ends in our DFT code, with the learned potential PET-MAD choosing the steps, 6 runs (105 atoms): 1,070 to 4,737 s each on 16 vCPUs (AMD EPYC, Intel Xeon).", "rev-vdW-DF2 relaxation of a slab in our DFT code (96 atoms): 72 s on 16 vCPUs (AMD EPYC).", "rev-vdW-DF2 single point on a slab in our DFT code, with a search for lower electronic states, 3 runs (96 to 105 atoms): 51 to 1,028 s each on 16 vCPUs (AMD EPYC, Intel Xeon).", "r²SCAN+rVV10 single point on a slab in our DFT code, with a search for lower electronic states, 2 runs (96 to 105 atoms): 514 to 1,100 s each on 16 vCPUs (Intel Xeon).", "optB88-vdW single point on a slab in our DFT code, with a search for lower electronic states, 2 runs (96 to 105 atoms): 78 to 161 s each on 16 vCPUs (AMD EPYC).", "RPBE single point on a slab in our DFT code, with a search for lower electronic states, 2 runs (96 to 105 atoms): 121 to 153 s each on 16 vCPUs (AMD EPYC, Intel Xeon).", "searches for saddles and their ends with a learned potential, and not DFT (105 atoms): 41 s on one shared H100.", "rev-vdW-DF2 force constants of an adsorbate by finite differences in our DFT code, 2 runs (105 atoms): 1,638 to 2,101 s each on 16 vCPUs (Intel Xeon)."]}